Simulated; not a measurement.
{"formula": "SrCuTeO6", "space_group": "P312", "property": "refractive index and optical absorption", "method": {"name": "r²SCAN by independent particles, moved to HSE06's gap, without excitons, local fields, phonons or spin–orbit coupling", "program": "dft", "known_error": "We have no test on magnets, and in our tests on 54 other crystals with direct gaps over 1.2 eV, it missed the refractive index measured below the gap by 3% on average."}, "notes": ["HSE06 can hold up moments and open a false gap in a compound of more than divalent copper that is really a metal.", "The onsets share the error of HSE06's gap. In our tests on nine magnetic oxides of copper, HSE06's gap was always wider than the measured one, by 1.4 eV on average.", "The remaining notes are on the crystal's structure and ground state.", "r²SCAN can choose the wrong magnetic order, or give one to a crystal that really has none."], "caution": "Some of these results are doubtful; see the notes after them.", "structure": {"cell": {"a": 5.092, "c": 5.431}, "sites": [["Sr", "1a", 0, 0, 0], ["Cu", "1d", "1/3", "2/3", 0.5], ["Te", "1f", "2/3", "1/3", 0.5], ["O", "6l", 0.3801, 0.0015, 0.7002]], "relaxed_in": "r²SCAN", "starting_structure": "a calculated one from the Alexandria database"}, "values": {"refractive_index_at_long_wavelengths": 2.42, "electronic_permittivity": 5.84, "refractive_index_at_589_nm": 2.93, "refractive_index_at_589_nm_by_polarisation": {"across c": 3.19, "along c": 2.35}, "birefringence_at_long_wavelengths": 0.504, "birefringence_at_589_nm": 1.051, "abbe_number": null, "onset_of_direct_absorption_at_1_per_μm_eV": 1.75, "onset_above_band_gap_eV": 0.11, "onset_of_direct_absorption_at_10_per_μm_eV": 1.78, "direct_absorption_at_589_nm_per_μm": 0, "efficiency_of_an_ideal_solar_cell_0.5_μm_thick_by_direct_absorption_percent": 20.9}, "ground_state": {"method": "r²SCAN", "program": "dft", "energy_above_hull_meV_per_atom": 69, "magnetic_order": "antiferromagnetic"}, "notes_on_the_results": {"notes": ["Every transition is moved up by 1.16 eV, which makes the least direct gap 1.75 eV, as in HSE06. The band gap in HSE06 is 1.64 eV, and without phonons nothing is absorbed between the two.", "The transition across r²SCAN's least direct gap is weak: its Kane energy 2|p|²/m is 0.02 eV, as a mean over polarisations (0.03 across c and 0.00 along c). No transition at that point up to 3.0 eV higher has a mean Kane energy of 1 eV. But absorption is strong just above that gap, so the transition across the least direct gap doesn't describe the edge.", "The polarisations' onsets lie close together: their spread, from where one reaches 1 per μm to where all do, is 0.04 eV.", "Up to 9 eV, the mean ε₂, smoothed by 0.1 eV, has peaks of 2.3 at 1.8 eV, 12 at 2.9 eV, 3.7 at 5.0 eV and 1.6 at 6.7 eV.", "The mean index rises by 0.6769 from 656 to 486 nm, for an Abbe number of 2.9, which doesn't count, since the crystal absorbs at or near those wavelengths.", "Sunlight (AM1.5G) offers 24.4 mA/cm² above the band gap of 1.64 eV, of which a film 500 nm thick on a mirror, with no reflection at its front, absorbs 17.1 by direct transitions. With only the radiative loss of a perfect absorber with that gap, a film's efficiency would be 20.9%. That is as uncertain as the absorption near the edge.", "The shift exceeds the gap that it corrects, so the strength of the absorption near the edge is uncertain. Where that absorption is strong, the index is uncertain too, even at long wavelengths. In a magnet one shift for all transitions is crude, and those within an ion's own shell, which colour many such crystals, are missing. Its magnetic order, with its orbitals, has less symmetry than the given structure, and so adds to any difference between polarisations. Domains, or warmth, would average that part out. If p, d or f levels of Te form a band edge, spin–orbit coupling mixes them, which can brighten a weak or forbidden transition, though not one that parity forbids.", "The order of its spins splits polarisations that the given structure makes alike, so the spread of the onsets is unsure, and the birefringence may owe something to that order.", "The remaining notes are on the crystal's structure and ground state.", "A distortion to a lower symmetry strains the crystal by up to 2.1% and shifts atoms by up to 0.08 Å, which is averaged out in the structure that is given.", "Without a U, the gap in r²SCAN of a compound with moments on an open d shell can be several times too narrow."]}, "run_times": {"this_property": ["HSE06 single point with band energies (18 atoms, 32 k-points, bands at 6 k-points, spin-polarised): 97 s on 16 vCPUs (Intel Xeon).", "r²SCAN single point with independent-particle optics (18 atoms, 150 k-points, 75-point k-mesh for the optics, 145 bands, k·p interpolation between the k-points, spin-polarised): 1.8 min on 16 vCPUs (Intel Xeon).", "r²SCAN single point with independent-particle optics (18 atoms, 150 k-points, 1 k-point for the optics, 34 empty bands, spin-polarised): 67 s on 16 vCPUs (Intel Xeon).", "Together these used 73 vCPU-minutes."]}}